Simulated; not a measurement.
{"formula": "Zr4IrC2", "space_group": "Cmcm", "property": "optical response and colour of a metal", "method": {"name": "r²SCAN", "program": "dft", "known_error": "In our tests on 21 metals, its reflectance near 633 nm missed the measured one by 4 percentage points in the median, but by 19 to 28 in copper, TiN and AuAl₂, and in an earlier test by 38 in VN."}, "notes": ["The spectrum is that of independent particles, without local fields or spin–orbit coupling. The free electrons' damping isn't calculated, but taken as 0.1 eV. The transitions between bands are smeared by 0.1 eV, and their lifetimes, which would smooth peaks and dips, are left out.", "A reflectance is a flat surface's at normal incidence, and the colour is that of its mirror reflection in daylight. They and ε are means over polarisations. The film is free-standing and has that mean ε, and the sunlight is AM1.5G. The sphere is far smaller than the wavelength, and a value for a range is a mean over photon energy.", "The lowest plasmon is taken as the first energy at which ε₁ rises through zero with an ε₂ under 2, or under 5 if that zero is sharp. The strongest peak of energy loss can lie far higher. Over 8 eV ε₁ often grazes zero, so the plasmon can be many eV wide, and another zero could have counted. Its energy hasn't been tested against measurement."], "values": {"unscreened_plasma_energy_of_free_electrons_eV": 2.86, "least_unscreened_plasma_energy_over_polarisations_eV": 1.85, "polarisation_of_plasmon_and_onset": "along a", "lowest_plasmon_eV": 18.55, "interband_onset_eV": null, "reflectance_percent": {"450 nm": 42, "550 nm": 46, "633 nm": 50, "650 nm": 51}, "permittivity_at_633_nm": {"ε1": 0.71, "ε2": 15}, "interband_ε2": {"0.5 eV": 71, "0.75 eV": 59, "1 eV": 37, "1.25 eV": 26, "1.5 eV": 23, "2 eV": 15, "3 eV": 12, "5 eV": 11}, "colour_CIELAB": {"L*": 74, "a*": 3, "b*": 5, "C*": 6}, "sunlight_absorbed_by_an_opaque_piece_percent": 45, "daylight_through_a_10_nm_film_percent": 32, "width_of_hyperbolic_range_eV": 0.0, "absorption_of_a_small_sphere_in_water_um2_per_um3": {"400 to 700 nm": 16, "700 to 1350 nm": 5.3}, "mean_interband_ε2_from_800_to_2500_nm": 42}, "structure": {"cell": {"a": 3.375, "b": 11.258, "c": 12.02}, "sites": [["Zr", "4a", 0, 0, 0], ["Zr", "4c", 0, 0.4316, 0.25], ["Zr", "8f", 0, 0.2697, 0.6081], ["Ir", "4c", 0, 0.1101, 0.25], ["C", "8f", 0, 0.3656, 0.0596]], "relaxed_in": "r²SCAN", "starting_structure": "a calculated one from the Alexandria database"}, "ground_state": {"method": "r²SCAN", "program": "dft", "energy_above_hull_meV_per_atom": 50, "magnetic_order": "none"}, "notes_on_the_results": {"notes": ["The free electrons' plasma energy is 2.86 eV (4.2 along a, 1.9 along b and 1.9 along c). The plasmon is given for light polarised along a, where the crystal conducts best. That polarisation's ε₁ first rises through zero at 2.34 eV, but with an ε₂ of 10 that is too damped to count as a plasmon. The lowest zero that is sharp, or has little loss, is the plasmon at 18.55 eV.", "For light polarised along a, the ε₂ of the transitions between bands is already over 1 at 0.3 eV, the lowest energy that is looked at, so no onset is given. A clear window, in which it stays under 1 just above the plasmon, is looked for only where the plasmon lies under 5 eV.", "At 633 nm, by axis, ε is −5.9 + 14i along a, 2.0 + 16i along b and 6.0 + 16i along c. Depending on the polarisation, it reflects 58% along a, 48% along b and 45% along c, a contrast of 13 points.", "The absorption of a small sphere of it in water has no strong, clear peak between 0.5 and 5 eV, but rises to 43 μm² per μm³ by 5 eV. The sphere's plasmon needs ε₁ near −3.5 and a small ε₂.", "From 0.3 eV, the lowest energy that is looked at, to 2.34 eV, ε₁ is negative for one polarisation and positive for another, and that is the widest of several such stretches. But to count as hyperbolic it has to be larger in size than ε₂ in both, and no such range is 0.05 eV wide. Within that stretch it comes nearest at 0.66 eV, where ε is −40 + 96i along a, 25 + 76i along b and 16 + 39i along c."]}, "run_times": {"this_property": ["r²SCAN single point with independent-particle optics (14 atoms, 324 k-points, 195 bands, k·p interpolation between the k-points): 4.2 min on 4 vCPUs (Intel Xeon)."]}}